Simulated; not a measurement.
{"formula": "Li2MoO4", "space_group": "R-3", "property": "electric field gradients and quadrupole couplings", "method": {"name": "r²SCAN", "program": "dft", "known_error": "In our tests on 74 crystals, 83 quadrupole couplings of various elements lay typically 10% from the measured ones, and within 25% four times in five, though small ones can be far off."}, "notes": ["The gradients are for atoms at rest. Vzz is the tensor's principal value of largest size. A coupling is the size of eQVzz/h, for the isotope's tabulated quadrupole moment Q (Stone, IAEA, INDC(NDS)-0833, 2021). A site's number counts its element's sites in the structure's order.", "The remaining notes are on the crystal's structure and ground state.", "In a wide-gap oxide of Ti, V, Nb, Ta, Mo or W, the gap in r²SCAN is typically 0 to 15% below the measured edge of absorption, by our tests."], "caution": "Some of these results are doubtful; see the notes after them.", "structure": {"cell": {"a": 14.309, "c": 9.535}, "sites": [["Li", "18f", 0.0191, 0.2116, 0.4138], ["Li", "18f", 0.0231, 0.2139, 0.0849], ["Mo", "18f", 0.0194, 0.215, 0.7493], ["O", "18f", 0.0014, 0.3282, 0.7482], ["O", "18f", 0.0876, 0.2138, 0.5952], ["O", "18f", 0.0896, 0.2152, 0.9028], ["O", "18f", 0.0985, 0.2086, 0.2498]], "relaxed_in": "r²SCAN", "starting_structure": "a measured one from the Crystallography Open Database"}, "values": {"sites": {"Li1": {"Vzz_1e21_V_per_m2": -0.019, "asymmetry": 0.3, "Vzz_axis": "at 39° to its shortest bond (to O)", "isotope": "7Li", "quadrupole_coupling_size_MHz": 0.018, "highest_NQR_line_MHz": 0.009}, "Li2": {"Vzz_1e21_V_per_m2": -0.034, "asymmetry": 0.86, "Vzz_axis": "at 28° to its shortest bond (to O)", "isotope": "7Li", "quadrupole_coupling_size_MHz": 0.033, "highest_NQR_line_MHz": 0.018}, "Mo": {"Vzz_1e21_V_per_m2": 2.77, "asymmetry": 0.7, "isotope": "95Mo", "quadrupole_coupling_size_MHz": 1.47, "highest_NQR_line_MHz": 0.409}, "O1": {"Vzz_1e21_V_per_m2": 2.17, "asymmetry": 0.17, "isotope": "17O", "quadrupole_coupling_size_MHz": 1.34, "highest_NQR_line_MHz": 0.401}, "O2": {"Vzz_1e21_V_per_m2": 2.02, "asymmetry": 0.3, "isotope": "17O", "quadrupole_coupling_size_MHz": 1.25, "highest_NQR_line_MHz": 0.368}, "O3": {"Vzz_1e21_V_per_m2": 2.04, "asymmetry": 0.28, "isotope": "17O", "quadrupole_coupling_size_MHz": 1.26, "highest_NQR_line_MHz": 0.373}, "O4": {"Vzz_1e21_V_per_m2": 1.96, "asymmetry": 0.18, "isotope": "17O", "quadrupole_coupling_size_MHz": 1.21, "highest_NQR_line_MHz": 0.361}}}, "ground_state": {"method": "r²SCAN", "program": "dft", "energy_above_hull_meV_per_atom": 0, "magnetic_order": "none"}, "notes_on_the_results": {"notes": ["Where the asymmetry is near 1, Vzz's sign and axis say little."]}, "run_times": {"this_property": ["r²SCAN single point with electric field gradients (42 atoms, 80 k-points): 15 s on 16 vCPUs (AMD EPYC)."]}}